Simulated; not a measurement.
{"material": "amorphous Ge₂₂Se₇₈", "family": "infrared chalcogenide glasses", "design": {"base": "Se", "second": "Ge", "second_percent": 22, "third": null, "third_percent": 0, "fourth": null, "fourth_percent": 0}, "nominal_atomic_percent": {"Ge": 22.0, "Se": 78.0}, "method": "One cell of this glass, which learned potentials quenched from the melt and DFT then relaxed. One cell's values scatter about the glass's. The melts were cooled under a load, which was chosen to bring six trial glasses near their measured densities. So fast a quench leaves more disorder than a real glass has, and the composition may really crystallise or unmix. VASP then calculated the cells in r²SCAN+rVV10 at one k-point, without spin. A cell counts as relaxed if no force is over 0.15 eV/Å. A learned potential proposes how the ions follow a strain or a field, and directions in which it slides are pinned. That can leave one cell's modulus a fifth too high. The moduli are Voigt's averages, an upper bound. Neighbours are counted within 0.4 Å of the sum of their covalent radii but not across four-membered rings, and their means are over the atoms. The mean bond length averages each kind of bond's median. The formation energy is from the elements' crystals and molecules, whose runs had their own cutoff and k-meshes, with no correction. The electrons' responses are plain r²SCAN's. The spectrum is of independent electrons on a finer mesh, with the empty bands raised by HSE06's shift. Tauc's line is fitted where α is 100,000 to 400,000 per cm. The index is at 1550 nm, from that spectrum alone. The index leaves out the defects' absorption, below the Tauc gap or under 0.25 eV in r²SCAN. A nearly gapless cell's index can be a fifth from the others'.", "check_against_measurements": {"summary": "Against measurements on chalcogenide films and glasses, this method's mean error, and its root-mean-square error in a change, were: density 3% low and 4% (32 cases, and 1 with no value); Young's modulus 14% low and 20% (32 cases); index 7% high and 11% (18 cases); dielectric constant κ 4% high and 24% (8 cases, and 2 with no value); Tauc gap 22% low and 29% (27 cases). Over amorphous materials of all sorts, they were 1% high and 2% for 50 bond lengths, and 1% high and 13% for 53 coordination numbers. Between like materials the Tauc gap did no better than predicting no change. There were too few cases to judge dielectric constant κ. No formation energy or thermal conductivity was compared.", "properties": {"density": {"bar": "met", "least_change_taken_as_resolved": "10%"}, "Young's modulus": {"bar": "missed, with an error in a change of 20%, against a bar of 13% and 44% for predicting no change", "least_change_taken_as_resolved": "22%"}, "refractive index": {"bar": "missed, with an error in a change of 11%, against a bar of 3.5% and 22% for predicting no change", "least_change_taken_as_resolved": "13%"}, "mean bond length": {"bar": "missed, with an error in a change of 2.7% among films, against a bar of 2% and 22% for predicting no change", "least_change_taken_as_resolved": "4%"}, "mean coordination number": {"bar": "missed, with an error in a change of 13% (15% among films), against a bar of 10% and 69% for predicting no change", "least_change_taken_as_resolved": "17%"}}, "failed": {"Tauc gap, between like materials": "an error in a change of 29%, against a bar of 9% and 24% for predicting no change"}}, "atoms_in_the_cell": {"Ge": 22, "Se": 78}, "density_g_per_cm3": 4.277, "youngs_modulus_gpa": 13.427, "mean_coordination": 2.44, "mean_bond_length_angstrom": 2.374, "formation_energy_ev_per_atom": -0.124, "static_dielectric_constant": 7.783, "refractive_index": 2.466, "tauc_gap_ev": 1.659, "bulk_modulus_gpa": 11.445, "shear_modulus_gpa": 5.147, "electronic_dielectric_constant": 6.065, "hse06_gap_between_levels_at_gamma_ev": 2.086, "failures": [], "structure_from_the_learned_potential": {"cubic_cell_side_angstrom": 14.395, "positions_angstrom": {"Ge": [[14.214, 3.548, 8.717], [2.241, 9.966, 11.236], [12.737, 8.919, 4.963], [4.723, 1.249, 5.536], [5.643, 7.185, 7.917], [11.744, 8.025, 8.226], [14.368, 10.487, 13.251], [13.013, 5.456, 5.838], [11.237, 4.323, 2.808], [9.137, 10.963, 12.926], [4.261, 7.417, 4.054], [4.128, 5.274, 1.377], [11.612, 8.738, 11.91], [9.831, 13.929, 6.398], [0.686, 13.771, 0.416], [5.921, 12.83, 12.77], [6.238, 4.56, 9.827], [6.612, 11.994, 1.73], [3.471, 13.517, 2.972], [12.246, 1.52, 10.616], [7.891, 2.337, 7.64], [10.016, 10.527, 6.574]], "Se": [[4.384, 1.292, 3.168], [11.069, 6.084, 7.007], [13.266, 10.505, 3.336], [13.464, 9.297, 7.177], [5.087, 7.327, 0.723], [9.671, 7.414, 12.059], [13.058, 14.079, 3.495], [5.339, 3.571, 0.246], [5.12, 11.873, 3.57], [10.387, 9.095, 4.736], [2.785, 7.816, 5.905], [2.689, 13.938, 8.024], [4.119, 13.157, 11.257], [1.167, 10.128, 3.196], [3.448, 8.404, 2.041], [13.647, 0.167, 9.213], [6.854, 7.905, 9.84], [2.262, 9.989, 13.607], [7.567, 14.101, 1.124], [7.116, 6.725, 6.063], [7.664, 5.116, 2.764], [1.674, 13.364, 4.541], [12.83, 7.547, 10.261], [9.334, 3.595, 13.327], [0.154, 11.106, 10.955], [4.671, 13.565, 6.804], [7.821, 11.299, 6.054], [7.944, 13.095, 7.581], [12.934, 1.106, 12.86], [5.84, 0.394, 14.106], [9.109, 3.227, 2.967], [3.604, 2.995, 13.094], [0.05, 0.96, 2.134], [6.89, 2.237, 5.477], [0.432, 5.171, 11.755], [1.807, 5.238, 0.83], [5.671, 10.946, 14.179], [2.241, 6.508, 12.235], [11.079, 11.018, 11.559], [13.085, 8.543, 13.752], [9.729, 1.315, 12.985], [6.269, 6.275, 11.453], [2.892, 12.988, 0.745], [8.235, 4.532, 8.51], [13.869, 1.593, 7.375], [13.433, 12.071, 0.35], [8.015, 8.86, 12.993], [12.505, 3.468, 4.669], [7.956, 12.56, 11.606], [12.456, 3.456, 0.937], [10.192, 1.701, 7.27], [9.466, 13.584, 4.016], [8.889, 6.401, 1.258], [4.167, 11.021, 10.297], [6.416, 8.31, 4.493], [1.977, 11.128, 5.157], [6.531, 1.046, 9.156], [1.75, 2.977, 0.133], [9.746, 9.234, 8.539], [8.382, 10.475, 2.194], [0.484, 5.31, 7.304], [4.299, 5.067, 3.74], [4.204, 8.988, 7.342], [13.71, 6.926, 4.121], [1.478, 3.445, 10.432], [10.874, 6.668, 2.518], [2.886, 2.562, 6.262], [6.282, 2.511, 11.002], [11.472, 4.573, 13.551], [9.97, 11.402, 0.753], [0.831, 0.434, 12.693], [11.537, 12.349, 6.931], [3.052, 1.802, 8.474], [9.945, 0.97, 10.666], [12.179, 3.778, 9.867], [10.888, 0.64, 2.895], [4.445, 5.181, 8.405], [2.502, 7.822, 10.262]]}}, "structure_relaxed_by_dft": {"cubic_cell_side_angstrom": 14.442, "positions_angstrom": {"Ge": [[14.213, 3.528, 8.771], [2.25, 10.018, 11.273], [12.724, 8.93, 4.956], [4.653, 1.223, 5.601], [5.7, 7.135, 8.002], [11.778, 8.119, 8.284], [14.436, 10.592, 13.328], [13.023, 5.513, 5.947], [11.31, 4.327, 2.885], [9.149, 11.082, 12.911], [4.526, 7.5, 4.052], [3.993, 5.409, 1.308], [11.665, 8.881, 11.96], [9.806, 13.987, 6.333], [0.734, 13.833, 0.462], [5.937, 12.963, 12.771], [6.258, 4.516, 9.914], [6.698, 12.218, 1.72], [3.474, 13.523, 2.981], [12.301, 1.485, 10.708], [7.867, 2.272, 7.651], [10.016, 10.549, 6.543]], "Se": [[4.125, 1.346, 3.26], [11.079, 6.155, 7.115], [13.219, 10.5, 3.289], [13.472, 9.365, 7.164], [5.005, 7.42, 0.58], [9.737, 7.549, 12.107], [13.044, 14.086, 3.464], [5.219, 3.687, 0.215], [5.317, 12.135, 3.637], [10.356, 9.023, 4.767], [2.993, 7.686, 5.886], [2.536, 13.874, 7.939], [4.111, 13.24, 11.263], [0.936, 9.742, 2.802], [3.961, 8.837, 2.149], [13.7, 0.141, 9.307], [7.096, 7.758, 9.847], [2.257, 9.963, 13.648], [7.55, 14.367, 1.121], [7.176, 6.542, 6.191], [7.819, 5.282, 2.943], [1.675, 12.938, 4.437], [12.867, 7.647, 10.329], [9.363, 3.555, 13.389], [0.159, 11.194, 11.028], [4.569, 13.554, 6.808], [7.787, 11.266, 6.075], [7.95, 13.115, 7.534], [12.993, 1.079, 12.97], [5.826, 0.497, 14.09], [9.15, 3.306, 3.002], [3.505, 3.077, 13.124], [0.141, 0.906, 2.26], [6.87, 2.101, 5.477], [0.412, 5.224, 11.696], [1.681, 5.304, 0.786], [5.745, 11.117, 14.25], [2.239, 6.548, 12.176], [11.113, 11.151, 11.564], [13.09, 8.68, 13.837], [9.778, 1.279, 13.058], [6.384, 6.251, 11.53], [2.929, 12.987, 0.739], [8.225, 4.454, 8.546], [13.88, 1.566, 7.448], [13.489, 12.166, 0.386], [8.109, 8.954, 13.163], [12.554, 3.511, 4.795], [7.928, 12.632, 11.557], [12.452, 3.317, 1.024], [10.177, 1.693, 7.27], [9.505, 13.652, 3.933], [8.973, 6.48, 1.336], [4.181, 11.083, 10.344], [6.695, 8.233, 4.626], [2.106, 10.652, 4.66], [6.489, 1.014, 9.178], [1.637, 3.025, 0.088], [9.795, 9.359, 8.586], [8.5, 10.722, 2.164], [0.435, 5.344, 7.419], [4.285, 5.176, 3.656], [4.292, 8.96, 7.362], [13.797, 6.94, 4.225], [1.43, 3.404, 10.481], [11.055, 6.673, 2.479], [2.891, 2.561, 6.459], [6.288, 2.441, 11.052], [11.489, 4.522, 13.709], [9.997, 11.673, 0.644], [0.864, 0.462, 12.77], [11.525, 12.394, 6.84], [2.96, 1.622, 8.617], [10.011, 0.881, 10.741], [12.169, 3.738, 9.946], [10.927, 0.713, 2.871], [4.436, 5.183, 8.536], [2.602, 7.898, 10.25]]}}, "run_times": ["melt and quench on a learned NEP in LAMMPS, and an anneal on PET-MAD-S 1.6, 6 runs (100 atoms): 655 to 1,110 s each on 4 vCPUs (AMD EPYC, Intel Xeon).", "r²SCAN+rVV10 relaxation in VASP, 6 runs (100 atoms): 579 to 5,581 s each on 16 vCPUs (AMD EPYC, Intel Xeon).", "r²SCAN response to a field in VASP, 4 runs (100 atoms): 1,027 to 1,499 s each on 16 vCPUs (AMD EPYC, Intel Xeon).", "r²SCAN+rVV10 force constants in VASP, 4 runs (100 atoms): 448 to 564 s each on 16 vCPUs (Intel Xeon).", "r²SCAN+rVV10 elastic constants in VASP, 5 runs (100 atoms): 646 to 881 s each on 16 vCPUs (AMD EPYC, Intel Xeon).", "HSE06 levels in VASP, 4 runs (100 atoms): 151 to 216 s each on 16 vCPUs (AMD EPYC, Intel Xeon).", "r²SCAN optical spectrum in VASP, 4 runs (100 atoms): 406 to 620 s each on 16 vCPUs (AMD EPYC, Intel Xeon)."]}